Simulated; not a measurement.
{"formula": "SrHgNiF6", "space_group": "P-31c", "property": "orbital make-up of the electronic states", "method": {"name": "r²SCAN+U (U = 2.4 eV on Ni), with Löwdin's projections of the states", "program": "our DFT code", "known_error": "In our tests on eleven compounds of Cr to Ni, VASP's U, which acts on other orbitals than our DFT code's, gave the d states 1 to 9 points more of the valence edge, in one made the lowest empty state another band's, and moved the d states' centre up by up to 0.4 eV and the anion's p down by up to 0.6 in the five where those were compared, while another choice of orbitals often changes a share by 10 to 60% of itself."}, "notes": ["Our DFT code projects the states on free atoms' orbitals, made orthogonal by Löwdin's method, and our own script averages over energy, so counts and shares are approximate.", "A shell's centre is the mean energy of the middle 80% of its filled states, over all its element's atoms, and its marks are the means around their 10% and 90% points. Its count includes its share of the bonds, so a formally empty shell has one too.", "What a shell has below the lowest energy that is counted, as in the 2s bands of N, O and F, is left out, so its count can be short.", "Energies are from the valence-band top, and states are counted down to −12 eV, or −17 for Hg 5d. A shell may have gaps between its marks, so its centre is a mean and needn't be a level. Weight in a distant band can pull a mark far out, and the centre too.", "The U lowers the filled states of the shell that it acts on and raises the empty ones, so these figures depend on its size.", "The shares of the highest filled and the lowest empty state are means over any states that are degenerate with them. Those within 0.3 eV can differ, since a flatter band nearby can outweigh that state.", "The empty d shell of Sr is projected on for the shares, and not for the counts.", "The d shell of Sr is wide enough to take in part of the neighbours' states, so its weight in the filled states can be too high.", "These states are calculated without spin–orbit coupling, which would split Hg 5d.", "The remaining notes are on the crystal's structure and ground state.", "In our tests on five chlorides and bromides, the gap in r²SCAN with a U was up to 1.5 eV too narrow. We have tested no fluoride, whose gap may be several eV too narrow.", "r²SCAN+U can choose the wrong magnetic order, or give one to a crystal that really has none."], "caution": "Some of these results are doubtful; see the notes after them.", "structure": {"cell": {"a": 5.66, "c": 10.087}, "sites": [["Sr", "2b", 0, 0, 0], ["Hg", "2c", "1/3", "2/3", 0.25], ["Ni", "2d", "2/3", "1/3", 0.25], ["F", "12i", 0.0395, 0.3715, 0.6384]], "relaxed_in": "r²SCAN+U (U = 2.4 eV on Ni)", "starting_structure": "a calculated one from the Alexandria database"}, "values": {"filled_shells": {"Hg 5d": {"electrons_per_atom": 9.9, "centre_eV": -3.92, "lower_mark_eV": -5.1, "upper_mark_eV": -1.1}, "Ni 3d": {"electrons_per_atom": 8.1, "centre_eV": -1.36, "lower_mark_eV": -4.4, "upper_mark_eV": -0.1}, "F 2p": {"electrons_per_atom": 5.7, "centre_eV": -2.59, "lower_mark_eV": -4.6, "upper_mark_eV": -0.8}}, "shares_within_0.3_eV_of_the_valence_band_top_percent": {"Ni 3d": 62, "F 2p": 33, "Hg 5d": 4, "the rest": 1}, "shares_within_0.3_eV_of_the_conduction_band_bottom_percent": {"F 2p": 16, "the rest": 83}, "shares_of_the_highest_filled_state_percent": {"Ni 3d": 71, "F 2p": 25, "Hg 5d": 3}, "shares_of_the_lowest_empty_state_percent": {"F 2p": 14, "the rest": 85}, "other_spins_edge_below_the_valence_band_top_eV": 0.1, "other_spins_edge_above_the_conduction_band_bottom_eV": 0.04, "top_and_bottom_have_opposite_spins": true}, "ground_state": {"method": "r²SCAN+U", "program": "our DFT code", "energy_above_hull_meV_per_atom": 53, "magnetic_order": "ferromagnetic", "kind_of_order_is_decided_in_this_method": false}, "notes_on_the_results": {"notes": ["The rest of the states lies in shells that aren't named, such as most elements' outer s, or in no orbital, as between the atoms. At the conduction-band bottom it is so large that the named shells are a poor description. Most metals' empty p shells aren't projected on, so their neighbours' counts and shares take in part of that weight.", "The remaining notes are on the crystal's structure and ground state.", "The magnetic order is undecided, since the lowest states are too close to rank with confidence."]}, "run_times": {"this_property": ["Our DFT code, r²SCAN+U single point with density of states, 2 runs (18 atoms, 75 k-points, 864-point k-mesh for the density of states, spin-polarised): 27 to 92 s each on 16 vCPUs.", "Of these, the runs added for the analysis of the shells (methods run: r²SCAN+U) used 7.2 vCPU-minutes.", "Of these, the runs added for the analysis of the band edges (methods run: r²SCAN+U) used 25 vCPU-minutes.", "A calculation may also rest on runs that weren't added for it."]}}